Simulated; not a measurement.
{"material": "amorphous SiO₂/largely crystalline HfO₂ with an oxide layer of 75% Ce and 25% Lu", "family": "dipole layers between amorphous silica and largely crystalline hafnia", "design": {"dopant": "Lu", "codopant": "Ce", "share": 75}, "added_cations_1e14_per_cm2": {"Ce": 5.44, "Lu": 1.81}, "method": "Learned potentials made this structure. NEP89 quenched the two films, and PET-MAD relaxed them, and then, with every mass set to 25 u, melted the middle of the stack at 5000 K, held it at 3200 K for 4.5 ps, cooled it to 1400 K in 9 ps and then to 100 K, and relaxed it. r²SCAN at 500 eV (PAW, Γ point, dipole correction) then relaxed it for up to 12 steps, towards 0.12 eV/Å. Atoms tagged 0 stayed where the potentials put them, and those tagged 2 moved as one body. The undoped stacks' and crystalline oxides' values were calculated beforehand in the DFT code, with the same PAW files. A threshold shift is the vacuum step of a blank, which is the same stack with a layer of HfO₂, less this stack's.", "check_against_measurements": "This method missed its check: for six elements, differences between mean shifts were 0.32 V off, where 0.25 was allowed and predicting no change gives 0.44. That supports a large change's direction, and not its size. The other quantities are unchecked. No measured shift was compared for Ce. No measured shift was compared for Lu.", "limits": "There is no silicon channel, gate metal or fixed charge, and the layer was put at the interface by hand. The potentials have no explicit long-range electrostatics. PET-MAD's energies favour large dipoles more than r²SCAN's do, so it probably exaggerates differences between layers. The slab's free faces can set its gap. The melt's height is fixed by an assumed volume for each oxide, which the added thickness mostly repeats.", "note": "This is one small glass. Its step scatters from glass to glass by 0.6 to 1.2 V, depending on the layer, so only the mean of many is a prediction. A state's shares are as the DFT code divides it among the atoms, and another division would give other shares.", "zero_of_the_shifts": "The blank only adds HfO₂ to HfO₂, which should shift nothing, yet its vacuum step lies 0.26 ± 0.05 V from that of the stack with no layer, for an unknown cause. So the zero of these shifts is unsure by about that much, and those from the blank were mostly more negative than the measured ones.", "threshold_shift_of_all_cells_V": {"mean": -0.427, "standard_error": 0.062, "cells": 127, "mean_from_the_stack_with_no_layer": -0.159}, "r2SCAN": {"vacuum_step_hafnia_less_silica_eV": -0.9, "slab_gap_eV": 1.007, "highest_filled_state_shares": {"O": 0.96, "Si": 0.0, "Hf": 0.04, "Ce": 0.0, "Lu": 0.0}, "lowest_empty_state_shares": {"O": 0.03, "Si": 0.0, "Hf": 0.0, "Ce": 0.97, "Lu": 0.0}, "threshold_shift_V": -0.802, "largest_force_left_eV_per_angstrom": 0.118, "dopants": {"Ce": {"effective_coordination_number": 4.51, "oxygen_bond_angstrom": 2.194, "share_of_its_oxygens_on_Si": 0.36, "share_of_its_oxygens_on_Hf": 0.64}, "Lu": {"effective_coordination_number": 5.21, "oxygen_bond_angstrom": 2.176, "share_of_its_oxygens_on_Si": 0.18, "share_of_its_oxygens_on_Hf": 1.0}}, "Si_O_Si_bridges": 41, "oxygens_on_one_Si": 14, "O_O_bonds": 0}, "structure_from_the_learned_potentials": {"cell_angstrom": [10.5, 10.5, 29.0], "elements": "O O O O O Si Si Si Si O Si Si O O O O O O O O Si Si O O Si Si O O O O Si O O Si Si O O Si O O Si Si Si Si O Si O O O O O O Si Si O O O Si O O O O O Si O O O O O Si O O Hf O Hf Hf Hf Hf O O O O O O O O O O O Hf O O O O O O O O O O O O O O Hf Hf Hf O O O O O Hf Hf Hf O O O O O Hf Hf Hf Hf Hf Hf O Hf O Hf Hf O O O O O Hf Hf O O Hf O O O O Ce O O Ce Ce O Ce O Ce Lu O O O Lu O O O O O O Ce O", "tags": "01101001111001001110010101100011110000111111101110000111000000000011100122111121112121122122212112121221121221212121121212212222112211112122211211111111111111111111111", "positions_angstrom": [[1.5, 6.109, 8.402], [1.918, 1.262, 9.577], [1.17, 4.04, 13.667], [9.453, 1.032, 5.075], [7.457, 7.916, 11.908], [4.208, 8.184, 6.08], [9.647, 2.476, 5.87], [7.452, 9.039, 13.086], [0.693, 7.352, 11.277], [4.131, 9.657, 10.572], [8.029, 4.725, 9.25], [3.072, 6.487, 8.268], [7.533, 4.379, 7.771], [4.205, 7.728, 12.246], [8.498, 3.562, 5.456], [2.8, 2.696, 7.394], [3.861, 4.409, 13.237], [7.284, 5.908, 10.098], [2.359, 5.063, 18.03], [9.347, 2.106, 7.433], [7.524, 4.675, 6.185], [0.457, 1.164, 10.366], [7.769, 8.031, 7.514], [5.594, 3.28, 11.689], [6.704, 9.218, 7.543], [10.464, 6.493, 8.667], [8.85, 9.912, 13.222], [3.265, 4.152, 5.31], [8.193, 6.123, 5.8], [9.105, 8.671, 5.274], [5.449, 4.327, 12.959], [9.51, 5.636, 18.524], [9.611, 0.706, 9.512], [6.814, 2.425, 11.027], [9.963, 10.041, 5.586], [0.976, 9.902, 5.067], [5.645, 8.907, 6.358], [2.952, 1.328, 8.259], [6.198, 1.053, 10.412], [10.465, 8.11, 12.518], [8.303, 2.046, 17.266], [3.56, 8.14, 10.832], [10.449, 9.697, 12.861], [7.372, 6.297, 11.691], [9.586, 5.16, 9.014], [2.338, 2.895, 5.837], [7.869, 2.18, 12.235], [3.715, 6.931, 9.73], [10.099, 8.235, 16.294], [3.351, 7.867, 7.433], [0.69, 3.065, 5.705], [9.98, 10.101, 7.208], [4.397, 5.188, 5.948], [5.223, 10.453, 9.7], [6.03, 9.234, 9.009], [6.037, 5.792, 12.5], [5.934, 4.643, 5.745], [2.359, 10.478, 5.682], [3.961, 5.355, 7.516], [3.424, 9.337, 5.26], [2.252, 0.192, 7.314], [2.692, 1.472, 5.087], [4.458, 0.77, 8.522], [8.807, 7.499, 6.407], [10.143, 7.243, 7.27], [4.354, 6.725, 5.333], [10.269, 7.484, 9.93], [0.348, 2.657, 11.037], [7.733, 3.326, 10.027], [9.003, 0.622, 7.99], [7.481, 0.161, 7.56], [1.97, 8.305, 10.997], [4.196, 4.919, 23.504], [5.346, 3.168, 23.929], [9.976, 9.683, 17.951], [6.254, 4.953, 16.104], [1.612, 8.562, 15.752], [2.671, 8.427, 19.641], [0.096, 3.178, 23.933], [1.95, 10.197, 20.265], [2.45, 7.166, 14.596], [7.074, 3.092, 20.263], [2.904, 3.176, 23.88], [6.678, 4.551, 18.125], [5.666, 4.92, 22.115], [4.668, 5.876, 15.297], [7.042, 6.511, 20.206], [5.665, 8.421, 22.113], [0.092, 10.177, 23.928], [5.452, 2.836, 18.31], [8.15, 10.175, 23.879], [8.192, 8.425, 21.921], [5.667, 1.423, 22.11], [0.447, 0.131, 11.636], [2.901, 10.173, 23.876], [9.193, 0.89, 16.555], [1.177, 10.442, 16.825], [2.945, 1.428, 21.921], [8.075, 8.893, 17.847], [2.943, 8.427, 21.916], [7.81, 3.068, 16.11], [5.343, 10.172, 23.926], [5.341, 6.67, 23.928], [6.34, 7.018, 17.028], [8.064, 7.666, 16.202], [1.531, 10.178, 22.403], [3.9, 0.803, 16.085], [8.194, 4.924, 21.923], [0.092, 6.674, 23.929], [8.187, 5.718, 15.708], [8.149, 6.678, 23.879], [3.526, 9.44, 15.481], [6.785, 3.172, 22.403], [8.006, 1.207, 19.928], [1.534, 3.178, 22.405], [0.431, 8.355, 19.017], [6.853, 10.187, 20.283], [8.196, 1.427, 21.922], [4.341, 9.313, 18.951], [8.153, 3.175, 23.88], [0.625, 1.399, 15.438], [4.194, 8.421, 23.501], [9.444, 8.424, 23.507], [7.982, 4.864, 19.655], [6.78, 6.671, 22.404], [9.447, 4.924, 23.507], [2.9, 6.676, 23.872], [4.199, 1.421, 23.504], [1.683, 6.523, 20.177], [0.87, 6.501, 18.191], [6.782, 10.173, 22.403], [0.415, 8.427, 22.117], [0.704, 5.792, 16.238], [1.744, 3.346, 20.304], [9.014, 2.994, 18.385], [0.749, 3.138, 16.37], [9.448, 1.427, 23.508], [3.159, 5.005, 19.851], [0.417, 1.43, 22.117], [2.945, 4.922, 21.919], [1.53, 6.676, 22.4], [2.309, 7.855, 17.523], [2.6, 1.862, 15.098], [0.415, 4.926, 22.115], [6.32, 3.819, 14.223], [9.805, 3.736, 12.666], [6.365, 10.21, 13.092], [4.324, 3.326, 19.797], [2.437, 4.582, 15.534], [2.44, 4.06, 11.5], [9.695, 0.51, 19.366], [4.509, 7.716, 14.293], [4.726, 3.636, 16.662], [6.017, 8.159, 19.1], [2.729, 1.612, 19.779], [7.006, 1.428, 18.062], [0.793, 10.013, 14.215], [9.663, 2.114, 14.17], [9.603, 4.437, 16.691], [7.183, 8.245, 14.509], [5.724, 1.078, 15.473], [3.272, 4.001, 9.894], [3.972, 1.389, 17.989], [8.625, 5.48, 12.302], [1.024, 5.801, 11.528], [7.344, 1.469, 14.245], [4.209, 6.802, 19.707]]}, "structure_after_r2SCAN": {"cell_angstrom": [10.5, 10.5, 29.0], "elements": "O O O O O Si Si Si Si O Si Si O O O O O O O O Si Si O O Si Si O O O O Si O O Si Si O O Si O O Si Si Si Si O Si O O O O O O Si Si O O O Si O O O O O Si O O O O O Si O O Hf O Hf Hf Hf Hf O O O O O O O O O O O Hf O O O O O O O O O O O O O O Hf Hf Hf O O O O O Hf Hf Hf O O O O O Hf Hf Hf Hf Hf Hf O Hf O Hf Hf O O O O O Hf Hf O O Hf O O O O Ce O O Ce Ce O Ce O Ce Lu O O O Lu O O O O O O Ce O", "tags": "01101001111001001110010101100011110000111111101110000111000000000011100122111121112121122122212112121221121221212121121212212222112211112122211211111111111111111111111", "positions_angstrom": [[1.5, 6.109, 8.402], [1.91, 1.191, 9.58], [1.229, 3.759, 13.692], [9.453, 1.032, 5.075], [7.52, 7.694, 11.859], [4.208, 8.184, 6.08], [9.647, 2.476, 5.87], [7.486, 8.797, 13.038], [0.742, 7.181, 11.268], [4.124, 9.6, 10.57], [8.103, 4.593, 9.236], [3.072, 6.487, 8.268], [7.533, 4.379, 7.771], [4.31, 7.615, 12.225], [8.498, 3.562, 5.456], [2.8, 2.696, 7.394], [3.924, 4.147, 13.09], [7.308, 5.675, 10.159], [2.42, 4.519, 17.922], [9.347, 2.106, 7.433], [7.524, 4.675, 6.185], [0.46, 1.037, 10.378], [7.769, 8.031, 7.514], [5.794, 3.176, 11.566], [6.704, 9.218, 7.543], [10.46, 6.464, 8.65], [8.883, 9.673, 13.227], [3.265, 4.152, 5.31], [8.193, 6.123, 5.8], [9.105, 8.671, 5.274], [5.514, 4.078, 12.892], [9.551, 5.03, 18.515], [9.607, 0.66, 9.514], [6.98, 2.272, 10.938], [9.963, 10.041, 5.586], [0.976, 9.902, 5.067], [5.645, 8.907, 6.358], [2.952, 1.328, 8.259], [6.278, 0.934, 10.357], [10.485, 7.885, 12.516], [8.289, 1.485, 17.192], [3.603, 8.066, 10.85], [10.475, 9.473, 12.826], [7.423, 6.073, 11.735], [9.629, 5.099, 8.973], [2.338, 2.895, 5.837], [8.008, 1.988, 12.162], [3.742, 6.878, 9.723], [10.088, 7.823, 16.09], [3.351, 7.867, 7.433], [0.69, 3.065, 5.705], [9.98, 10.101, 7.208], [4.397, 5.188, 5.948], [5.211, 10.401, 9.68], [5.997, 9.179, 8.983], [6.096, 5.605, 12.609], [5.934, 4.643, 5.745], [2.359, 10.478, 5.682], [3.961, 5.355, 7.516], [3.424, 9.337, 5.26], [2.252, 0.192, 7.314], [2.692, 1.472, 5.087], [4.458, 0.77, 8.522], [8.807, 7.499, 6.407], [10.143, 7.243, 7.27], [4.354, 6.725, 5.333], [10.296, 7.404, 9.949], [0.374, 2.509, 11.091], [7.913, 3.129, 9.92], [9.003, 0.622, 7.99], [7.481, 0.161, 7.56], [2.014, 8.167, 11.068], [4.23, 4.293, 23.429], [5.38, 2.542, 23.854], [9.973, 9.125, 17.872], [6.224, 4.502, 16.093], [1.633, 8.138, 15.716], [2.721, 7.835, 19.584], [0.13, 2.551, 23.858], [1.97, 9.577, 20.18], [2.452, 6.78, 14.499], [7.066, 2.48, 20.168], [2.938, 2.549, 23.805], [6.706, 4.053, 18.081], [5.7, 4.293, 22.04], [4.553, 5.356, 15.335], [7.079, 5.908, 20.138], [5.699, 7.794, 22.038], [0.126, 9.55, 23.853], [5.518, 2.295, 18.266], [8.184, 9.549, 23.803], [8.226, 7.798, 21.846], [5.701, 0.796, 22.035], [0.434, -0.053, 11.609], [2.935, 9.546, 23.8], [9.192, 0.365, 16.45], [1.176, 9.971, 16.812], [2.979, 0.801, 21.846], [8.094, 8.303, 17.755], [2.977, 7.8, 21.841], [7.776, 2.55, 16.075], [5.377, 9.545, 23.85], [5.375, 6.043, 23.853], [6.319, 6.542, 16.845], [8.083, 7.204, 16.05], [1.565, 9.551, 22.328], [3.96, 0.37, 15.988], [8.228, 4.297, 21.848], [0.126, 6.047, 23.854], [8.2, 5.232, 15.643], [8.183, 6.052, 23.804], [3.556, 9.0, 15.435], [6.819, 2.545, 22.328], [8.01, 0.595, 19.859], [1.568, 2.552, 22.33], [0.375, 7.752, 18.917], [6.88, 9.56, 20.195], [8.23, 0.8, 21.847], [4.382, 8.726, 18.929], [8.187, 2.549, 23.805], [0.634, 0.949, 15.446], [4.228, 7.794, 23.426], [9.478, 7.798, 23.431], [8.023, 4.258, 19.627], [6.814, 6.045, 22.329], [9.481, 4.297, 23.432], [2.934, 6.05, 23.796], [4.233, 0.795, 23.429], [1.715, 5.927, 20.104], [0.873, 5.933, 18.165], [6.816, 9.546, 22.328], [0.449, 7.8, 22.041], [0.675, 5.302, 16.21], [1.774, 2.737, 20.202], [8.998, 2.422, 18.318], [0.768, 2.674, 16.402], [9.482, 0.8, 23.432], [3.179, 4.401, 19.783], [0.451, 0.804, 22.042], [2.979, 4.295, 21.844], [1.564, 6.049, 22.325], [2.296, 7.33, 17.446], [2.61, 1.459, 15.096], [0.449, 4.299, 22.039], [6.332, 3.468, 14.156], [9.858, 3.518, 12.769], [6.447, 10.008, 12.953], [4.354, 2.753, 19.728], [2.446, 4.099, 15.581], [2.48, 3.886, 11.366], [9.704, -0.058, 19.278], [4.494, 7.202, 14.271], [4.786, 3.092, 16.617], [6.068, 7.561, 19.043], [2.772, 0.991, 19.691], [7.015, 0.827, 17.98], [0.858, 9.731, 14.162], [9.7, 1.844, 14.209], [9.576, 3.91, 16.659], [7.183, 7.98, 14.436], [5.769, 0.627, 15.36], [3.454, 3.713, 9.851], [4.062, 0.825, 17.913], [8.669, 5.266, 12.36], [1.073, 5.629, 11.483], [7.368, 1.172, 14.13], [4.252, 6.191, 19.623]]}, "run_times": ["melt and quench of 2 cells with the learned potential PET-MAD, 64 runs (167 atoms): 2,022 to 11,481 s each on 4 vCPUs (AMD EPYC, Intel Xeon).", "r²SCAN relaxation, 128 runs (167 atoms): 419 to 11,751 s each on 16 vCPUs (AMD EPYC, Intel Xeon).", "HSE06 single point, 4 runs (167 atoms): 603 to 1,278 s each on 16 vCPUs (AMD EPYC, Intel Xeon)."]}